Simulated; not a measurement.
{"formula": "K2AuAlCl6", "space_group": "C2", "property": "electric field gradients and quadrupole couplings", "method": {"name": "r²SCAN+rVV10", "program": "dft", "known_error": "These runs use's own PAW data, which differ from the ground state's."}, "notes": ["The gradients are for atoms at rest. Vzz is the tensor's principal value of largest size. A coupling is the size of eQVzz/h, for the isotope's tabulated quadrupole moment Q (Stone, IAEA, INDC(NDS)-0833, 2021). A site's number counts its element's sites in the structure's order.", "Spin–orbit coupling is left out, which can move the gradients at and beside Au. In our tests it moved some heavy elements' by next to nothing, and Bi's in Bi₂Se₃ by over half.", "The remaining notes are on the crystal's structure and ground state.", "In our tests on compounds of Rh, Ir, Pd, Pt or Au with oxygen or a halogen, the gap in r²SCAN+rVV10 was typically 30 to 50% narrower than HSE06's, which may itself be too wide.", "With spin–orbit coupling a gap in r²SCAN+rVV10 is usually too narrow, so it needn't be nearer the real one than the gap without."], "structure": {"cell": {"a": 11.263, "b": 5.786, "c": 9.309, "beta": 97.88}, "sites": [["K", "4c", 0.2387, 0, 0.2172], ["Au", "2a", 0, 0.4932, 0], ["Al", "2b", 0, 0.0496, 0.5], ["Cl", "4c", 0.0213, 0.8403, 0.6924], ["Cl", "4c", 0.1531, 0.2668, 0.4889], ["Cl", "4c", 0.1953, 0.4959, 0.1013]], "relaxed_in": "r²SCAN+rVV10", "starting_structure": "a calculated one from the Alexandria database"}, "values": {"sites": {"K": {"Vzz_1e21_V_per_m2": 1.65, "asymmetry": 0.3, "isotope": "39K", "quadrupole_coupling_size_MHz": 2.4, "highest_NQR_line_MHz": 1.22}, "Au": {"Vzz_1e21_V_per_m2": -42.3, "asymmetry": 0.0, "Vzz_axis": "towards a neighbouring Cl", "isotope": "197Au", "quadrupole_coupling_size_MHz": 559, "highest_NQR_line_MHz": 280}, "Al": {"Vzz_1e21_V_per_m2": -0.32, "asymmetry": 0.63, "isotope": "27Al", "quadrupole_coupling_size_MHz": 1.12, "highest_NQR_line_MHz": 0.315}, "Cl1": {"Vzz_1e21_V_per_m2": 11.5, "asymmetry": 0.2, "isotope": "35Cl", "quadrupole_coupling_size_MHz": 22.7, "highest_NQR_line_MHz": 11.4}, "Cl2": {"Vzz_1e21_V_per_m2": 11.2, "asymmetry": 0.26, "isotope": "35Cl", "quadrupole_coupling_size_MHz": 22.1, "highest_NQR_line_MHz": 11.2}, "Cl3": {"Vzz_1e21_V_per_m2": 18.0, "asymmetry": 0.06, "isotope": "35Cl", "quadrupole_coupling_size_MHz": 35.6, "highest_NQR_line_MHz": 17.8}}}, "ground_state": {"method": "r²SCAN+rVV10", "program": "dft", "energy_above_hull_meV_per_atom": 43, "magnetic_order": "none"}, "notes_on_the_results": {"notes": ["By Löwdin's projections in the DFT code, Au's d orbitals hold 9.69 electrons, and dxy + dx²−y² − (dxz + dyz)/2 − dz² is +0.29, with z along the axis of Vzz. These counts move charge from anions to cations, so they compare only between sites with like neighbours, and to about 0.03 electron. A positive imbalance makes Vzz more positive, but uneven p orbitals, which aren't counted, often outweigh it.", "The gradient at Au is less sure than the known error says. Those of linear gold(I) were 11 to 38% too small, and those of square-planar gold(III) up to 1.9 mm/s off, most of all where the measured one is near zero.", "The remaining notes are on the crystal's structure and ground state.", "The crystal's relaxation began in space group P1 with 10 atoms in the primitive cell, and ended within 0.03 Å of the higher symmetry of space group C2."]}, "run_times": {"this_property": ["r²SCAN+rVV10 single point with electric field gradients (10 atoms, 144 k-points): 73 s on 4 vCPUs (Intel Xeon).", "r²SCAN+rVV10 single point (10 atoms, 144 k-points): 30 s on 16 vCPUs (Intel Xeon).", "Together these used 13 vCPU-minutes."]}}